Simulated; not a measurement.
{"title": "Diffusion of Be through RhSi, by Si vacancies", "series": ["Be in silicides, on a non-metal's site", "Guests in RhSi, on the Si site"], "method": "Plane-wave PAW DFT in our DFT code, in a neutral periodic cell of the ideal crystal, of fixed size, at 0 K, with no zero-point energy or spin–orbit coupling. The learned potential PET-OMat-S 1.0 proposed starting structures, and gives none of the values. r²SCAN relaxed them with quicker settings: a 2×2×2 k-mesh, a smearing of 0.2 eV, coarser grids, larger cores for a host's late metals, and plane waves that fade out around 390 eV. r²SCAN's energies are single points at those structures, on a 6×6×5 mesh (interpolated from a coarser one) with that cutoff at 450 eV and a search for lower electronic and magnetic states, and are extrapolated from a smearing of 0.1 eV to none. PBEsol, RPBE and optB86b-vdW gave single points on the coarse mesh, with spin only where r²SCAN has moments and with those structures stretched to each one's own lattice, and take r²SCAN's correction for the mesh.", "search": "The potential found 26 forms and tried 87 paths between them. r²SCAN then made 19 relaxations, screened the saddles that could matter by single points, and made 8 climbing-image elastic bands, from bent starts. No saddle's vibrations were calculated. The search allows one vacancy, within 4.9 Å of the guest, and at most one host atom on a wrong site, so it leaves out clusters of vacancies. This is diffusion through the perfect lattice, while in a real film grain boundaries are often much faster.", "definitions": "The migration barrier is the highest saddle of the lowest path found on which the guest can travel without end, over the defect's lowest form. The pair has to travel as a whole, so the vacancy must also get round the guest, or leave it and come back. A binding energy is positive where the two attract. The activation energies are the highest saddle over the lone guest on its site, with and without the cost of making the vacancy, and hold at low temperature while few guests are paired. But where a vacancy costs less than the binding energy, most guests on these sites are paired in equilibrium, so the one with equilibrium vacancies counts from the pair, and equals the migration barrier. Clusters aren't allowed for. A guest that prefers another sort of site has to pay that difference too. A removed host atom goes to a reservoir at either of two limits. Each is where the host meets that pure element (face-centred cubic Rh; diamond-cubic Si) or, if that comes first, where the other element's vacancies cost nothing. Each method has its own limits, which are named as in r²SCAN. These are outer bounds, which ignore antisites, the host's other compounds and any that the guest would form. A relaxation volume is by how much the defect would swell the crystal at a fixed shape (which the bulk modulus also assumes), and directions are on the conventional cell's three axes.", "known_errors": "Against measurements, the main method's activation energies with equilibrium vacancies, taken at a pure element's chemical potential or midway between the two and not at these records' narrower limits, were 51% off on average (2.25 eV, and at worst 101% too high, for Mo in MoSi₂) for 10 cases in TiC, ZrC, NbC, NiAl, MoSi₂, TiSi₂, CoSi₂ and TiN, and 9 were too high. That misses our mark for the values. The other functionals erred alike. The cell's size and the search's limits explain a part. The rest, which wasn't tested, is probably that real samples are off stoichiometry, and diffuse by clusters of defects or along boundaries. So diffusion in a real film may be many decades faster. The barrier wasn't checked apart from the other terms. In tests, a final mesh 1.6 times as dense moved 9 barriers by 0.01 eV on average (0.4% of their size, and 0.03 eV at most), and 21 vacancies' formation energies by 0.03 eV on average (1.4% of their size, and 0.13 eV at most). Cells of twice the size moved 14 barriers by 0.09 eV on average (3.0% of their size, and 0.39 eV at most), and 12 vacancies' formation energies by 0.07 eV on average (2.3% of their size, and 0.29 eV at most). VASP in our DFT code's place moved 7 barriers by 0.01 eV on average (0.3% of their size, and 0.02 eV at most), and 4 vacancies' formation energies by 0.01 eV on average (0.3% of their size, and 0.02 eV at most). The search can miss a lower path or form. Of 53 routes that a test searched again, twice as hard and with other potentials, 4 ended with a saddle or a resting form over 0.1 eV lower, and 2 with one that much higher, by up to 23% of the barrier. Binding energies are less sure in proportion. The denser mesh moved 7 of them by 0.03 eV on average (9% of their size, and 0.06 eV at most), and the larger cells moved 10 by 0.04 eV (10%, and 0.14 eV at most).", "host": {"name": "RhSi", "structure": "MnP type", "space_group": "Pnma (62)", "r²SCAN lattice constants, Å": [5.545, 3.092, 6.376], "r²SCAN bulk modulus, GPa": 218, "supercell": "96 sites, at least 11.26 Å from their images", "formation energy, eV per atom": {"r²SCAN": -0.85, "PBEsol": -0.88, "RPBE": -0.79, "optB86b-vdW": -0.78}, "r²SCAN mean Bader charges, e": {"Rh": -0.81, "Si": 0.81}, "r²SCAN chemical potentials, in eV from the pure elements'": {"Rh-rich": {"Rh": 0.0, "Si": -1.69}, "Si-rich": {"Rh": -1.69, "Si": 0.0}}}, "values": {"migration barrier, eV": {"r²SCAN": 0.79, "PBEsol": 0.83, "RPBE": 0.74, "optB86b-vdW": 0.78}, "vacancy's formation energy, eV": {"against pure Si": {"r²SCAN": 3.07, "PBEsol": 3.29, "RPBE": 2.79, "optB86b-vdW": 3.06}, "Rh-rich": {"r²SCAN": 1.38, "PBEsol": 1.52, "RPBE": 1.21, "optB86b-vdW": 1.49}, "Si-rich": {"r²SCAN": 3.07, "PBEsol": 3.29, "RPBE": 2.79, "optB86b-vdW": 3.06}}, "activation energy with equilibrium vacancies, eV": {"Rh-rich": {"r²SCAN": 2.08, "PBEsol": 2.33, "RPBE": 1.89, "optB86b-vdW": 2.21}, "Si-rich": {"r²SCAN": 3.77, "PBEsol": 4.1, "RPBE": 3.47, "optB86b-vdW": 3.78}}, "binding energy of the lowest pair, eV": {"r²SCAN": 0.09, "PBEsol": 0.02, "RPBE": 0.06, "optB86b-vdW": 0.06}, "activation energy at a fixed concentration of vacancies, eV": {"r²SCAN": 0.71, "PBEsol": 0.81, "RPBE": 0.68, "optB86b-vdW": 0.73}, "r²SCAN binding energy of a pair 4.83 Å apart, partly with the quicker settings, eV": -0.02, "the path's highest hop that moves the guest": {"in which": "the guest moves 2.65 Å", "its top over the lowest pair, eV": {"r²SCAN": 0.79, "PBEsol": 0.83, "RPBE": 0.74, "optB86b-vdW": 0.78}}, "directions": "That barrier is for travel along [0 1 0] or any equivalent. A vacancy that goes further than 4.9 Å from the guest wasn't tried, and might open more directions at that barrier.", "migration barrier in all three dimensions (an upper bound), eV": {"r²SCAN": 1.68, "PBEsol": 1.8, "RPBE": 1.57, "optB86b-vdW": 1.67}, "agreement": "r²SCAN, PBEsol, RPBE and optB86b-vdW put the migration barrier from 0.74 to 0.83 eV, a spread of 11% of r²SCAN's value."}, "rates": {"about": "Each is log₁₀ of a rate in s⁻¹, as ν exp(−E/kT) with that functional's energy. ν is 6.8 THz, the frequency in a sine-shaped well of the limiting hop's r²SCAN height, length and mass. That leaves out the entropy and the number of equivalent hops, which can add two or more decades, and an error of 0.1 eV is 0.75 decades at 400 °C.", "one pair's passages over the highest saddle": {"100 °C": {"r²SCAN": 2.1, "PBEsol": 1.6, "RPBE": 2.8, "optB86b-vdW": 2.2}, "400 °C": {"r²SCAN": 6.9, "PBEsol": 6.6, "RPBE": 7.3, "optB86b-vdW": 7.0}, "800 °C": {"r²SCAN": 9.1, "PBEsol": 8.9, "RPBE": 9.4, "optB86b-vdW": 9.1}}}, "the lowest form, in r²SCAN": {"form": "The guest is on a site of Si, 0.07 Å from its centre. Empty site: Si (4.7 Å from the guest).", "guest's nearest atoms' distances, Å": {"Rh": [2.4, 2.41, 2.44, 2.45, 2.53, 2.53], "Si": [2.57, 2.58, 3.01, 3.01]}, "guest's Bader charge, e": 1.5, "guest's Bader volume, Å³": 2.7, "guest's moment, μB": 0.0, "relaxation volume, Å³": -7.9, "atoms around the guest (x y z from it, Å)": "Rh 1.78 0.00 -1.61; Rh -0.99 0.00 -2.20; Rh -1.06 -1.51 1.61; Rh -1.06 1.51 1.61; Rh 1.73 1.55 1.00; Rh 1.73 -1.55 1.00; Si -2.03 1.46 -0.62; Si -2.03 -1.46 -0.62; Si 0.01 3.01 0.07; Si 0.01 -3.01 0.07"}, "the highest saddle, in r²SCAN": {"on a hop in which": "the guest moves 2.65 Å", "guest's nearest atoms' distances, Å": {"Rh": [2.19, 2.2, 2.85], "Si": [2.4, 2.47]}, "guest's Bader charge, e": 1.56, "guest's Bader volume, Å³": 2.9, "guest's moment, μB": 0.0, "relaxation volume, Å³": -5.4, "atoms around the guest (x y z from it, Å)": "Rh 0.02 -0.86 2.02; Rh 0.05 0.75 -2.07; Si -0.96 2.16 -0.40; Si 1.01 -2.23 0.32; Rh -0.02 2.17 1.84; Rh 0.08 -2.27 -1.93; Rh -2.72 0.80 -1.38; Rh -2.77 -0.82 1.29; Rh 2.79 -0.90 1.32; Rh 2.84 0.72 -1.36; Si -1.70 0.70 2.79; Si 1.76 -0.79 -2.86"}, "path": {"about": "Energies here are r²SCAN's with the quicker settings, over form A, which is the lowest with the final ones. These hops can be repeated without end, and each round advances the guest by 1.55 Å along [0 1 0] on average.", "forms": {"A": {"energy, eV": 0.0, "form": "The guest is on a site of Si, 0.07 Å from its centre. Empty site: Si (4.7 Å from the guest)."}, "B": {"energy, eV": 0.17, "form": "The guest is on a site of Si, 0.07 Å from its centre. Empty site: Si (2.7 Å from the guest)."}, "C": {"energy, eV": 0.37, "form": "The guest is on a site of Si, 0.18 Å from its centre. Empty or shared sites: Si (2.8 Å from the guest), Si (2.8 Å from the guest). An atom of Si lies off the sites, 2.25 Å from the guest."}}, "hops": [{"from": "B", "to": "C", "in which": "an atom of Si moves 1.48 Å", "top, eV": 0.62}, {"from": "C", "to": "B", "in which": "an atom of Si moves 1.48 Å", "top, eV": 0.62}, {"from": "B", "to": "B", "in which": "the guest moves 2.65 Å", "top, eV": 0.78}]}, "run_times": ["r²SCAN relaxation of the perfect supercell, in our DFT code (96 atoms): 36 s on 16 vCPUs (AMD EPYC).", "r²SCAN single points at the full cutoff, on the fine mesh with a search for lower electronic states, and on the coarse mesh, in our DFT code, 10 runs (95 to 96 atoms): 41 to 88 s each on one H100.", "single points in PBEsol, RPBE, optB86b-vdW, in our DFT code, 4 runs (95 to 96 atoms): 8 to 29 s each on one H100.", "relaxations of a reference crystal or molecule in each functional, in our DFT code, 8 runs (1 to 8 atoms): 6 to 69 s each on 8 vCPUs (AMD EPYC, Intel Xeon).", "a search for forms and paths with the learned potential PET-OMat-S 1.0, which only proposes structures (95 atoms): 773 s on 8 vCPUs (AMD EPYC).", "a stretch of the search for the lowest path, which is many r²SCAN relaxations and elastic bands, in our DFT code (95 atoms): 139 s on one H100.", "a search for single sites' forms with the learned potential PET-OMat-S 1.0, which only proposes structures, 2 runs (95 to 96 atoms): 39 to 235 s each on 4 vCPUs (AMD EPYC, Intel Xeon).", "r²SCAN relaxations of one site, in our DFT code, 2 runs (95 to 96 atoms): 52 to 111 s each on 8 vCPUs (AMD EPYC, AMD EPYC 9755)."]}